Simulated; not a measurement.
{"formula": "Hf2Pt9In", "space_group": "P4/mmm", "property": "optical response and colour of a metal", "method": {"name": "r²SCAN", "program": "dft", "known_error": "In our tests on 21 metals, its reflectance near 633 nm missed the measured one by 4 percentage points in the median, but by 19 to 28 in copper, TiN and AuAl₂, and in an earlier test by 38 in VN."}, "notes": ["The spectrum is that of independent particles, without local fields or spin–orbit coupling. The free electrons' damping isn't calculated, but taken as 0.1 eV. The transitions between bands are smeared by 0.1 eV, and their lifetimes, which would smooth peaks and dips, are left out.", "A reflectance is a flat surface's at normal incidence, and the colour is that of its mirror reflection in daylight. They and ε are means over polarisations. The film is free-standing and has that mean ε, and the sunlight is AM1.5G. The sphere is far smaller than the wavelength, and a value for a range is a mean over photon energy.", "The lowest plasmon is taken as the first energy at which ε₁ rises through zero with an ε₂ under 2, or under 5 if that zero is sharp. The strongest peak of energy loss can lie far higher. Over 8 eV ε₁ often grazes zero, so the plasmon can be many eV wide, and another zero could have counted. Its energy hasn't been tested against measurement."], "values": {"unscreened_plasma_energy_of_free_electrons_eV": 2.86, "least_unscreened_plasma_energy_over_polarisations_eV": 2.54, "polarisation_of_plasmon_and_onset": "across c", "lowest_plasmon_eV": 20.97, "interband_onset_eV": null, "reflectance_percent": {"450 nm": 61, "550 nm": 61, "633 nm": 60, "650 nm": 59}, "permittivity_at_633_nm": {"ε1": 19, "ε2": 40}, "interband_ε2": {"0.5 eV": 26, "0.75 eV": 25, "1 eV": 22, "1.25 eV": 21, "1.5 eV": 25, "2 eV": 40, "3 eV": 23, "5 eV": 10}, "colour_CIELAB": {"L*": 82, "a*": 0, "b*": 1, "C*": 1}, "sunlight_absorbed_by_an_opaque_piece_percent": 43, "daylight_through_a_10_nm_film_percent": 11, "width_of_hyperbolic_range_eV": 0.0, "absorption_of_a_small_sphere_in_water_um2_per_um3": {"400 to 700 nm": 8.4, "700 to 1350 nm": 2.5}, "mean_interband_ε2_from_800_to_2500_nm": 23}, "structure": {"cell": {"a": 4.009, "c": 12.026}, "sites": [["Hf", "2g", 0, 0, 0.3317], ["Pt", "1c", 0.5, 0.5, 0], ["Pt", "2e", 0, 0.5, 0.5], ["Pt", "2h", 0.5, 0.5, 0.3349], ["Pt", "4i", 0, 0.5, 0.1712], ["In", "1a", 0, 0, 0]], "relaxed_in": "r²SCAN", "starting_structure": "a calculated one from the Alexandria database"}, "ground_state": {"method": "r²SCAN", "program": "dft", "energy_above_hull_meV_per_atom": 0, "magnetic_order": "none"}, "notes_on_the_results": {"notes": ["The free electrons' plasma energy is 2.86 eV (3.0 across c and 2.5 along c). The plasmon is given for light polarised across c, where the crystal conducts best. That polarisation's ε₁ first rises through zero at 0.44 eV, but with an ε₂ of 28 that is too damped to count as a plasmon. The lowest zero that is sharp, or has little loss, is the plasmon at 20.97 eV.", "Up to 8 eV, the mean ε₂ of the transitions between bands has a local peak of 40 at 2.0 eV. For light polarised across c, the ε₂ of the transitions between bands is already over 1 at 0.3 eV, the lowest energy that is looked at, so no onset is given. A clear window, in which it stays under 1 just above the plasmon, is looked for only where the plasmon lies under 5 eV.", "The absorption of a small sphere of it in water has no strong, clear peak between 0.5 and 5 eV, but rises to 53 μm² per μm³ by 5 eV. The sphere's plasmon needs ε₁ near −3.5 and a small ε₂.", "From 3.80 eV to 3.97 eV, ε₁ is negative for one polarisation and positive for another, and that is the widest of several such stretches. But to count as hyperbolic it has to be larger in size than ε₂ in both, and no such range is 0.05 eV wide. Within that stretch it comes nearest at 3.86 eV, where ε is −0.73 + 13i across c and 0.76 + 13i along c."]}, "run_times": {"this_property": ["r²SCAN single point with independent-particle optics (12 atoms, 324 k-points, 162-point k-mesh for the optics, 228 bands, k·p interpolation between the k-points): 3.7 min on 4 vCPUs (AMD EPYC)."]}}